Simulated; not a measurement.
{"formula": "Ag2HgGeSeS3", "space_group": "Cm", "property": "second-order optical susceptibility", "method": {"name": "r²SCAN perturbation theory to third order, for the electrons at low frequency with the ions held", "program": "The DFT code, with our own scripts for the figures over directions", "known_error": "The error of these figures isn't known, since our tests against measurement counted no such run."}, "notes": ["The response has local fields but no excitons, and keeps r²SCAN's own gap, which is about 0.4 eV on its k-mesh, though a mesh can miss the band edges.", "The values leave out spin–orbit coupling.", "The remaining notes are on the crystal's structure and ground state.", "The ground state's two gaps alone don't show whether spin–orbit coupling has inverted the bands.", "r²SCAN puts Cu's and Ag's filled d levels too high, so such a compound's gap is typically 0.6 to 1.1 eV too narrow, and can close."], "caution": "Some of these results are doubtful; see the notes after them.", "structure": {"cell": {"a": 8.126, "b": 7.978, "c": 7.123, "beta": 124.17}, "sites": [["Ag", "4b", 0, 0.2253, 0], ["Hg", "2a", 0.4688, 0, 0.4895], ["Ge", "2a", 0.9711, 0, 0.4808], ["Se", "2a", 0.3238, 0, 0.7404], ["S", "2a", 0.8569, 0, 0.7018], ["S", "4b", 0.369, 0.2762, 0.2513]], "relaxed_in": "r²SCAN", "starting_structure": "a calculated one from the Open Quantum Materials Database"}, "values": {"powder_d_pm_per_V": null, "largest_d_with_pump_and_harmonic_polarised_alike_pm_per_V": null}, "ground_state": {"method": "r²SCAN", "program": "dft", "energy_above_hull_meV_per_atom": 14, "magnetic_order": "none"}, "notes_on_the_results": {"notes": ["This run failed a check, so its figures are only in these notes, as calculated, and aren't given as values. In r²SCAN the least direct gap is only 0.43 eV, which is too small for us to rely on a response of third order.", "d = χ⁽²⁾/2 in pm/V, with x along a, y along b and z normal to both: d₁₁ = +134, d₁₃ = +62.7, d₃₁ = +52.3, d₃₃ = +16.3, d₃₂ = −12.5, d₁₂ = +1.88, and symmetry gives the rest.", "Kurtz and Perry's root mean square over orientations, as for a powder, is 85.1 pm/V. With the pump and its harmonic polarised alike, d reaches 189 pm/V, at θ = 59° from z and φ = 0° from x.", "The electrons' refractive index at low frequency is 2.855 for light polarised at θ = 10° from z and φ = 180° from x; 2.904 along b; 2.982 at θ = 80° from z and φ = 0° from x (x lies along a, and z is normal to a and b). Miller's ratio, the powder's d over the cube of the mean susceptibility of 7.49, is 0.202 pm/V. The run bounds its own numerical error at 0.92 pm/V in an entry of d."]}, "run_times": {"this_property": ["r²SCAN DFPT Raman tensors and χ⁽²⁾ with their ground state (8 atoms, 4×4×4 k-mesh, 384-point k-mesh for the density and further k-points of its own for the field's response): 12 min on 16 vCPUs (AMD EPYC)."]}}